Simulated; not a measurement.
{"formula": "Sr4Se3S", "space_group": "R-3m", "property": "point defect", "of": {"defect": "N on S's site"}, "method": {"name": "r²SCAN+rVV10 supercell at one k-point, searched from several starting structures in PBEsol, corrected for its size, and set against HSE06's band edges", "program": "VASP 6.6.1, with our DFT code for the band edges and the permittivity, and pydefect 0.10.1 for the correction", "known_error": "Twenty-four acceptors' levels were 0.26 eV from measured ones on average, and mostly too deep; formation energies were 0.5 eV off for Schottky and Frenkel pairs, nearly all in halides, and a like calculation of neutral oxygen vacancies was 0.8 eV off."}, "notes": ["Charges from +3 to −1 were calculated, in a supercell of 56 atoms whose images lie 11.6 Å apart. There, at one mean-value k-point, away from Γ, VASP relaxed 15 defect structures with PBEsol, and then, with r²SCAN+rVV10, the best at each charge that the defect held. A relaxation stops, often at its first step in the second functional, once it is predicted to gain under 4 meV more in the first or 8 meV in the second, and that gain is counted. One that runs out of steps may have up to 50 meV left. The size correction (after Kumagai and Oba) uses a static permittivity of 10.2.", "The remaining notes are on the crystal's structure and ground state.", "The gap in r²SCAN+rVV10 is typically 20 to 30% too narrow, by our tests."], "caution": "Some of these results are doubtful; see the notes after them.", "structure": {"cell": {"a": 4.373, "c": 42.869}, "sites": [["Sr", "6c", 0, 0, 0.127], ["Sr", "6c", 0, 0, 0.3757], ["Se", "3a", 0, 0, 0], ["Se", "6c", 0, 0, 0.2486], ["S", "3b", 0, 0, 0.5]], "relaxed_in": "r²SCAN+rVV10", "starting_structure": "a calculated one from the Materials Project"}, "values": {"host_band_gap_eV": 3.09, "stable_charges": null, "transition_levels": [{"charges": "+2/+1", "above_valence_band_eV": null, "below_conduction_band_eV": null}, {"charges": "+1/0", "above_valence_band_eV": null, "below_conduction_band_eV": null}, {"charges": "0/-1", "above_valence_band_eV": 1.45, "below_conduction_band_eV": 1.64}], "formation_energy_with_fermi_level_at_valence_band_top_eV": {"+2": 0.73, "+1": null, "0": 1.46, "-1": 2.92}, "formation_energy_with_fermi_level_in_mid_gap_eV": 1.37, "growth_for_these_energies": {"favours_the_defect": "most", "chemical_potentials_from_elements_at_0_K_eV": {"N": -1.03, "S": -4.41}, "in_equilibrium_with": ["N₂ gas at 1000 K and 1 bar", "solid SrS from the Materials Project", "solid Sr₂N from the Materials Project"]}, "unpaired_electrons": {"+2": 1, "+1": 0, "0": 1, "-1": 0}, "capture_of_a_carrier": {"charge_before": 0, "captures": "electron", "zero_phonon_line_eV": 1.64, "relaxation_energy_eV": 0.63, "mean_phonon_energy_meV": 19, "huang_rhys_factor": 33.5, "classical_barrier_to_nonradiative_capture_eV": 0.41, "emission_peak_if_radiative_eV": 1.01, "emission_width_at_300_K_eV": 0.43}}, "ground_state": {"method": "r²SCAN+rVV10", "program": "our DFT code", "energy_above_hull_meV_per_atom": 4, "magnetic_order": "none"}, "notes_on_the_results": {"notes": ["Aligned by the mean electrostatic potential, HSE06's valence-band top lies 0.33 eV below r²SCAN+rVV10's, and its conduction-band bottom 0.19 eV above r²SCAN+rVV10's, whose gap is 2.57 eV with the supercell's settings. Unless it is said below, a deep level stays put while those edges move, so its depth changes by that edge's shift.", "At a charge of −1, it has 6 Sr at 2.76 Å, where S had 6 Sr at 3.04 Å. At a charge of 0, with one unpaired electron and 93% of the atoms' spin on one N, it has 6 Sr at 2.91 Å, where S had 6 Sr at 3.04 Å. At a charge of +2, with one unpaired electron and 68% of the atoms' spin on one N, it has 1 S at 1.67 Å and 2 Sr at 2.49 to 2.53 Å, where S had 6 Sr at 3.04 Å (of which 4 Sr are now 3.98 to 5.94 Å away), and lies 3.1 Å off the site.", "These energies put the crystal 4 meV per atom above its competing phases of other formulas, which is within the functional's error, so it is taken as level with them, which narrows the chemical potentials' range or fixes them.", "At a charge of 0 the defect can capture an electron from the conduction-band bottom, which frees 1.64 eV. The atoms then move, by 3.6 amu^½ Å in mass-weighted distance, and give 0.63 eV to phonons, so the emission peaks at 1.01 eV. Of that relaxation, 0.19 eV is the correction for the cell's size, mostly for the ions' polarisation beyond it. The motion and its forces are only those within the cell. By the forces that set off that motion, the phonons' mean energy is 19 meV, and so the Huang–Rhys factor is 34. That makes the band 0.25 eV wide at half its height in the cold, and 0.43 eV at 300 K. The two states' parabolas cross 0.41 eV up, which is the classical barrier to capture without light. Any error in HSE06's gap passes into these energies. Stiff modes rule the phonons' mean energy, so the Huang–Rhys factor is a lower bound. In our tests in GaN, this method's emission peaks were 0.15 to 0.9 eV too low.", "The closed shell at a charge of +1 came out unstable beside a stable open one, from whose structure it wasn't started. So a lower form or spin of it may have been missed, and its energy and levels aren't settled.", "These numbers aren't settled, and are only for information. The charges that came out stable are +2, 0 and −1. With the Fermi level at the valence-band top, the formation energy came out at 1.69 eV at a charge of +1. Counted from the valence-band top, the runs put the level (+2/0) at 0.37 eV.", "N₂ is taken as no richer than at 1000 K and 1 bar, and all else is at 0 K. With the Fermi level less than 0.18 eV below the conduction-band bottom its energy is below zero, so it would form until it had pushed the Fermi level back.", "Its structure at a charge of +1 isn't described here, and may differ by bonds that are broken or made. At a charge of +2 it has moved so far that it is really an interstitial beside a vacancy. Only the nearest neighbours are listed, so longer bonds may be left out. HSE06 often makes so wide a gap too narrow, by a few tenths of an eV or, in the widest, by over 2 eV, so levels may lie further from one edge or both than is given, and one just inside the true gap may be missed. The edges' error also passes into the formation energies of charged states, and of those with a shallow or localised carrier."]}, "run_times": {"this_property": ["Our DFT code, r²SCAN single point, 2 runs (8 atoms): 5 s (49 k-points) and 12 s (196 k-points) on 4 vCPUs (AMD EPYC).", "Our DFT code, r²SCAN single point with band energies, 2 runs (8 atoms, 49 k-points): 9 s (bands at 9 k-points) and 11 s (bands at 41 k-points) on 4 vCPUs (AMD EPYC).", "Our DFT code, HSE06 single point with band energies (8 atoms, 49 k-points, bands at 1 k-point): 26 s on 16 vCPUs (AMD EPYC).", "Our DFT code, r²SCAN single point with band energies (8 atoms, 100 k-points, bands at 4 k-points): 16 s on 4 vCPUs (Intel Xeon).", "Our DFT code, r²SCAN DFPT Γ-point phonons, permittivity and Born charges with their ground state (8 atoms, 49 k-points, further k-points of its own for the field's response): 14 s on 16 vCPUs (AMD EPYC).", "pydefect, finite-size charge corrections, 17 runs: 2 to 4 s each on 4 vCPUs, summing to 43 s.", "Its runs, timed or not, include those on the perfect crystal, and any on an element, but not those behind its hull of competing phases."]}}